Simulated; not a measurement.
{"defect": "Hf in place of In", "place": "6.6 Å into the amorphous In₂O₃ from interface 1, amorphous In₂O₃ under amorphous HfO₂", "stack": "amorphous HfO₂ on amorphous In₂O₃", "series": ["Hf on the In site of amorphous In₂O₃ in a stack of amorphous HfO₂ on amorphous In₂O₃, by its depth at interface 1, amorphous In₂O₃ under amorphous HfO₂"], "model": "The clean cell has 250 atoms and is 11.0 × 11.0 Å in the plane. It repeats 14 Å of amorphous In₂O₃ and 12 Å of amorphous HfO₂, with no vacuum. The periodic stack has 14 Å of amorphous In₂O₃ and 12 Å of amorphous HfO₂, with two abrupt interfaces and no hydrogen. Both glasses were melted and quenched together, with walls to keep their cations from mixing, on the learned potential NEP89, and then annealed on the learned potential PET-MAD, while a restraint kept the layers from polarising along the normal. This one was chosen from 8 that r²SCAN relaxed, by their energies, gaps, built-in fields and odd coordinations. r²SCAN aged it by keeping whichever of 420 local disturbances lowered it without ordering the glass further, and relaxed its atoms and its period at a fixed area. It is one model of many possible local structures.", "method": "Plane-wave PAW DFT in our DFT code, with waves that fade out about a cutoff of 510 eV and end at 561, the one k-point (¼, ¼, ¼) and 0.01 eV of Gaussian smearing. The meta-GGA r²SCAN and the screened hybrid HSE06 each relaxed all the atoms, at a fixed lattice. The learned potential PET-MAD, which knows no charge, relaxed 46 starts near this site and proposed 13 forms. Rough neutral single points, and then the relaxed states' orbitals, suggested which charges could be stable with the Fermi level between about -0.3 and 2.3 eV on HSE06's scale below. No charge past ±4 was tried, nor past ±2 in a cell that differs from the clean one only by an O atom or an added H. r²SCAN relaxed the likeliest forms, and some that were built by rule, with the charge +1 or 0. In each charge that it held, it also relaxed any new form among the lowest two that another learned potential found from those forms and 32 or more distortions. That search had two rounds, whose starts and forms are counted together, repeats included. The second had more and other distortions, and handed up to twice as many forms to r²SCAN. HSE06 relaxed the lowest of them and further starts, with the charge +1 or 0. Each charge's lowest state was then solved again, in every functional, with a free spin and a search for lower electronic states. A charge counts only if it stays at the defect. Its periodic images are removed by this study's own solution of Komsa and Pasquarello's model, with a Gaussian charge and a fitted dipole between layers of calculated permittivity, lined up at the far atoms. As a check, HSE06 relaxed each state again in a cell of twice the area, without that search. A layer's band edges are calculated apart, in the same functional on a k-mesh, and lined up by the potential at its inner atoms. They are the bulk material's, and lack a thin layer's confinement, though a monolayer's are those of the lone sheet. A crystal's have r²SCAN's shift from spin–orbit coupling, which nothing else has, and a glass's lie in the tails of its bands. No energy has vibrations or temperature.", "known_errors": "Against 10 measured levels of dangling bonds at Si and SiC under SiO₂, HSE06 was 0.58 eV off on average (28% of the gap). That failed our check, as it did no better between like cases than predicting no change. On Si its +1/0 levels were on average 0.31 eV too low (28%), and its 0/−1 levels 0.13 eV too high (12%). On SiC those of a C adatom over a second-layer C, which may not be the measured centre, were 2.01 eV too high (62%). Against 46 measured levels of main-group defects in bulk crystals, placed in the middle of such stacks' channels, HSE06 gave a value for 43, and was 0.13 eV off on average (7% of the gap). That missed our marks, but beat predicting no change between like cases. Against 24 measured levels of transition metals placed likewise, HSE06 was 0.18 eV off on average (13% of the gap). That passed our check. Against 9 measured levels in insulators, which are less surely assigned, HSE06 gave a value for 7, and was 0.54 eV off on average (8% of the insulator's calculated gap), mostly too low. That missed our marks, but beat predicting no change between like cases. Against 36 measured valence offsets at insulators, HSE06 was 0.73 eV off on average (36% of their size), mostly too low. That missed our marks, but beat predicting no change between like cases. HSE06's isotropic hyperfine couplings were a median of 22% from 9 measured ones. That missed our marks, but beat predicting no change between like cases. A 4×4 k-mesh moved r²SCAN's formation energies of seven defects by up to 0.03 eV (about 1%) in a stack on Si that is 12 Å wide, and a Si vacancy's by 0.18 eV (about 5%) in one of 11 Å. The search for forms had one round unless the method says two, and it can miss a lower one, above all in a glass. After one round, a harder search put some charge over 0.1 eV lower in r²SCAN in 18 of 70 random defects, by 0.55 eV on average (19% of those formation energies) and up to 1.3. After two, a third round did so in 8 of 50 others, by 0.47 eV on average (23% of those formation energies) and up to 1.0. A state with fewer than two unpaired electrons had our DFT code's light search for lower electronic states, and its standard one lowered none of 180 such states. In 139 defects, VASP's r²SCAN levels on the same structures differed by 0.02 eV on average (0.8% of the first layer's HSE06 gap).", "notes": ["None of the other charges that were tried gave HSE06 a deep level in that range. This cell can't show a shallow level."], "conventions": "Edges, levels and orbitals count from each functional's own valence edge of amorphous In₂O₃, where that layer comes nearest to the defect. A formation energy has the Fermi level there, and exchanges atoms with hcp Hf and tetragonal In. A solid element has its r²SCAN structure, a dense k-mesh, and no spin unless it's Cr, Mn, Fe, Co or Ni. A hybrid's energy for a metal is a doubtful zero, as the program often warned there of an unstable state, and its search lowered Co and Ni by 0.1 to 0.3 eV an atom. Atoms keep their numbers in the clean stack. The near atoms' places count from the defect's centre, with z across the layers. Each is at its periodic image nearest that, so a bond may cross the cell's edge. An IAO charge is an atom's charge in our DFT code's intrinsic atomic orbitals.", "the_site_in_the_clean_stack_in_HSE06": {"atoms": [{"atom": "In4", "bonds_angstrom": ["O 2.090", "O 2.094", "O 2.241", "O 2.256", "O 2.278", "O 2.288"], "iao_charge": 1.22}]}, "band_edges_eV": {"HSE06": {"amorphous In₂O₃": {"valence": 0.0, "conduction": 2.04}, "amorphous HfO₂": {"valence": -0.19, "conduction": 5.36}}, "HISS": {"amorphous In₂O₃": {"valence": 0.0, "conduction": 2.96}, "amorphous HfO₂": {"valence": -0.22, "conduction": 6.14}}, "TASK": {"amorphous In₂O₃": {"valence": 0.0, "conduction": 2.02}, "amorphous HfO₂": {"valence": -0.19, "conduction": 5.13}}, "r²SCAN": {"amorphous In₂O₃": {"valence": 0.0, "conduction": 1.12}, "amorphous HfO₂": {"valence": -0.18, "conduction": 4.27}}}, "lowest held charges as the Fermi level rises through the gap of amorphous In₂O₃": {"HSE06": ["+1"], "HISS": ["+1"], "TASK": ["+1"], "r²SCAN": ["+1"]}, "charge_states": [{"charge": "+1", "formation_energy_eV": {"HSE06": -7.95, "HISS": -8.77, "r²SCAN": -6.95}, "in_HSE06": {"net_spin_moment_mu_B": 0, "atoms": [{"atom": "Hf251", "bonds_angstrom": {"O66": 2.026, "O79": 2.061, "O85": 2.065, "O70": 2.153, "O69": 2.158, "O86": 2.215}, "iao_charge": 1.64}, {"atom": "In2", "bonds_angstrom": {"O67": 2.112, "O54": 2.115, "O223": 2.121, "O122": 2.289, "O216": 2.295, "O73": 2.295}, "iao_charge": 1.26, "iao_charge_in_the_clean_stack": 1.25}, {"atom": "O79", "bonds_angstrom": {"Hf251": 2.061, "In48": 2.171, "In8": 2.175}, "bond_angles_degrees": [103.7, 109.5, 124.2], "iao_charge": -0.79, "iao_charge_in_the_clean_stack": -0.79}, {"atom": "In13", "bonds_angstrom": {"O60": 2.052, "O185": 2.064, "O84": 2.079, "O56": 2.1, "O174": 2.209}, "iao_charge": 1.18, "iao_charge_in_the_clean_stack": 1.19}, {"atom": "O90", "bonds_angstrom": {"In38": 2.098, "In1": 2.114, "Hf146": 2.239}, "bond_angles_degrees": [104.0, 105.2, 108.0], "iao_charge": -0.83, "iao_charge_in_the_clean_stack": -0.81}], "new_bonds_angstrom": {"In2–O216": 2.29, "In13–O174": 2.21, "O66–Hf251": 2.03, "O69–Hf251": 2.16, "O70–Hf251": 2.15, "O79–Hf251": 2.06, "O85–Hf251": 2.06, "O86–Hf251": 2.22}, "broken_bonds_angstrom": {"In2–O79": 3.04, "In13–O90": 2.93}, "largest_move_of_a_host_atom_angstrom": {"within 5 Å": 0.4, "beyond": 0.55}, "included_correction_for_periodic_images_eV": 0.05, "near_atoms_angstrom": {"Hf251": [0.0, 0.0, 0.0], "O66": [1.38, 0.89, -1.19], "O79": [-1.47, 1.44, 0.06], "O85": [-1.15, -1.49, 0.85], "O70": [1.12, 0.55, 1.75], "O69": [-0.65, -1.05, -1.77], "O86": [1.53, -1.61, 0.03], "In49": [-2.36, -2.05, -0.85], "In52": [2.88, -0.68, -1.45], "In30": [2.34, -1.27, 2.02], "In48": [-0.63, 3.36, -0.53], "O122": [-1.0, 1.87, -2.75], "In20": [2.64, 2.06, 1.06], "In34": [0.0, -3.37, 1.07], "O97": [1.19, 3.39, 0.6], "O115": [-2.05, 0.21, 3.08], "In27": [1.16, 2.05, -2.9], "In8": [-2.64, 1.92, 1.84], "In1": [0.01, 1.31, 3.59], "In2": [-3.23, 2.16, -2.31], "O54": [-3.14, 0.41, -3.5], "O67": [-2.17, 3.92, -1.83], "O223": [-4.69, 0.93, -1.38], "O90": [0.75, 0.17, 5.21], "O84": [-2.39, -2.31, 4.56], "In38": [2.8, 0.58, 5.41], "O216": [-3.18, 3.11, -4.4], "O73": [-5.05, 3.55, -2.16], "In13": [-1.19, -1.8, 6.17], "O185": [-0.19, -3.55, 5.76], "O60": [-2.1, 0.02, 6.48], "Hf146": [-0.2, 1.09, 7.01], "O56": [0.15, -1.01, 7.58], "O174": [-2.59, -3.23, 7.12]}}, "change of HSE06's formation energy in a cell of twice the area, eV": -0.01, "higher_forms_without_the_electronic_search": {"HSE06": [{"eV_higher": 0.04, "net_spin_moment_mu_B": 0, "new_bonds_angstrom": {"In28–O92": 2.36, "In48–O122": 2.19, "O66–Hf251": 2.09, "O69–Hf251": 2.13, "O70–Hf251": 2.26, "O79–Hf251": 2.26, "O85–Hf251": 2.11, "O86–Hf251": 2.31, "O122–Hf251": 2.14}, "broken_bonds_angstrom": {"In19–O209": 3.49, "In28–O122": 3.62}}], "r²SCAN": [{"eV_higher": 0.04, "net_spin_moment_mu_B": 0, "new_bonds_angstrom": {"In28–O92": 2.41, "In48–O122": 2.32, "O66–Hf251": 2.07, "O69–Hf251": 2.1, "O70–Hf251": 2.28, "O79–Hf251": 2.18, "O85–Hf251": 2.11, "O86–Hf251": 2.36, "O122–Hf251": 2.22}, "broken_bonds_angstrom": {"In19–O209": 2.89, "In28–O122": 3.68, "In46–O225": 2.8}}, {"eV_higher": 0.27, "net_spin_moment_mu_B": 0, "new_bonds_angstrom": {"In13–O174": 2.25, "O57–Hf251": 2.18, "O66–Hf251": 2.03, "O69–Hf251": 2.33, "O70–Hf251": 2.19, "O79–Hf251": 2.25, "O85–Hf251": 2.05, "O86–Hf251": 2.36}, "broken_bonds_angstrom": {"In13–O90": 2.84, "In46–O57": 3.12}}]}}], "to_add_to_HSE06's_formation_energies_eV": {"with In from amorphous In₂O₃ that is in equilibrium with the element O": -3.71, "with Hf from amorphous HfO₂ that is in equilibrium with the element O": 10.39}, "charges_tried_and_not_held": {"HSE06": {"0": "an electron lay in the stack's own empty states, wholly or in part"}, "r²SCAN": {"0": "an electron lay in the stack's own empty states, wholly or in part"}}, "agreement_of_the_functionals": {"formation_energies_of_one_sign": "1 of 1"}, "run_times": ["r²SCAN relaxation in our DFT code, 9 runs (250 atoms): 114 to 856 s each on 16 vCPUs (AMD EPYC, Intel Xeon, Intel Xeon 6975P-C).", "search of the defect's forms with the learned potential PET-MAD, 2 runs (250 atoms): 175 to 319 s each on 16 vCPUs (AMD EPYC, Intel Xeon).", "r²SCAN single point with a search for lower states in our DFT code, 2 runs (250 atoms): 163 to 210 s each on 32 vCPUs (AMD EPYC).", "r²SCAN rough single points on the proposed forms in our DFT code, 4 runs (250 atoms): 108 to 291 s each on 16 vCPUs (AMD EPYC, Intel Xeon, Intel Xeon 6975P-C).", "relaxations with a learned potential, and not DFT, 2 runs (250 atoms): 6 to 9 s each on one shared H100.", "r²SCAN relaxation in our DFT code, 2 runs (250 atoms): 16 to 18 s each on one H100.", "HSE06 relaxation in our DFT code (250 atoms): 29 s on one H200.", "HSE06 single point with a search for lower states in our DFT code (250 atoms): 55 s on one H200.", "HSE06 relaxation in our DFT code, 4 runs (250 to 500 atoms): 27 to 68 s each on one H100.", "HSE06 single point with a search for lower states in our DFT code (250 atoms): 59 s on one H100.", "HISS single point with a search for lower states in our DFT code (250 atoms): 78 s on one H100.", "HISS single point with a search for lower states in our DFT code (250 atoms): 83 s on one H200.", "TASK single point with a search for lower states in our DFT code (250 atoms): 20 s on one H100.", "TASK single point with a search for lower states in our DFT code (250 atoms): 154 s on 32 vCPUs (AMD EPYC).", "HSE06 relaxation in our DFT code (500 atoms): 877 s on 60 vCPUs (Intel Xeon)."]}